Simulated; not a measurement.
{"kind": "a ferroelectric domain wall's energy and its barrier to moving", "material": "AlN", "phase": "wurtzite (P6₃mc), whose non-polar parent has flat hexagonal layers. That phase is assumed, and needn't be the stable one, nor switch in practice", "condition": "a bulk crystal strained across its polar axis, by +3% in both directions, with c relaxed, as in a film", "wall": "180° wall on (11-20), the armchair inversion boundary", "method": "Plane-wave PAW DFT at 0 K, with no applied field and no zero-point energy, in our DFT code, whose builds are named with the runs below. The main method is r²SCAN+rVV10, on whose forces the structures were relaxed. The periodic cell has 60 sites and two walls, and is 24 Å long. Its first two vectors are the single domain's, and its third was free, under that domain's own stress, so that the energies are enthalpies. The two domains were joined at a plane and relaxed, from 3 starts. The learned potential PET-MAD then relaxed 15 shaken or shifted copies of one wall, and found no other low form that passed our tests. The step is a climbing elastic band of 7 images, on which one wall moves by 1.60 Å to its next like place, everywhere at once. PET-MAD relaxed 4 starting paths, and DFT 1 of them, with steps that the potential proposed. All that was done again in r²SCAN and PBEsol, each from its own relaxed crystal. The values in LDA and HSE06 are single points on the main method's structures, stretched to each one's own lattice, which tend to agree better than separate relaxations would. Our DFT code's energies are on a 4×4×1 k-mesh through Γ, where the relaxations had it shifted, at a cutoff of 540 eV (510 in HSE06). Its search for lower electronic states was on for each of those points, which were closed shells, without spin. A real wall moves far more easily, by small nuclei and with the help of heat.", "numerical_checks": "In a few early wurtzites and PbTiO₃, VASP's wall energies and barriers on the same structures lay within 3% of these. In 19 walls a search three times as wide changed no energy by over 0.1%, and lowered no barrier by over 3.4 mJ/m² (7%). In short cells of 17 wurtzites and PbTiO₃ the RPA's wall energies lay 3 to 14% over r²SCAN's, and its barriers within 9%. In AgI, CuI and CuBr its energies were 25 to 290% higher, and its barriers up to 41%. In nine fluorites its energies lay within 3%, but for the Pbca wall's, which were about 10 mJ/m² (35 to 71%) lower, and its barriers were up to 54% higher. In longer cells GaN's values moved by under 1%, and the energy and barrier of PbTiO₃'s 90° wall by 1.5 and 11%.", "series": ["The 180° wall on (11-20), the armchair inversion boundary, in bulk AlN that is strained across its polar axis, changing the biaxial strain"], "lab_check": "No measured barrier or binding energy was found, nor any directly measured wall energy, so those are unchecked. The main method met five of six marks on walls' structure and gap, which were set beforehand. At GaN's (10-10) wall one domain's Ga layers lie 7.5 pm along c from the other's N layers, against a measured 8 ± 1 (7% less), and the wall expands by 4.7 pm, against 0 ± 4, which is the miss (1.7% of the planes' spacing; Labat et al., doi:10.1021/acsnano.5b03857). That plane is lower than (11-20), as is seen. The gap there is unchanged within 0.4%, where luminescence suggests a fall of 0.55% (arXiv:1607.04036). That met its mark only barely, so small changes of a gap shouldn't be trusted. In GaN with 31% Sc, the steps between facing columns are 2% larger for the metals, and 15% smaller for N, than those imaged in a film that its authors modelled at that share (arXiv:2312.08645).", "wall_energy_mJ_per_m2": {"r²SCAN+rVV10": 254.3, "r²SCAN": 243.5, "PBEsol": 247.4, "LDA": 260.5, "HSE06": 246.9}, "barrier_to_one_step_mJ_per_m2": {"r²SCAN+rVV10": 221.6, "r²SCAN": 224.0, "PBEsol": 196.6, "LDA": 206.3, "HSE06": 218.8}, "agreement": "The methods agree on the sign of the wall's energy, and span 7% of the largest value. The methods agree on the sign of the barrier, and span 12% of the largest value.", "frame": "The wall lies in the xy plane, with the domain A above it and B below, and a step moves it upwards, so that B grows. From the non-polar parent, A's cations are shifted against its anions towards +x, and B's towards −x, and at a 90° wall both towards +z as well. A row is a line of atoms along x.", "in_r²SCAN+rVV10": {"single_domain": {"lattice_Å": {"a": 3.197, "c": 4.882}, "tensile_stress_GPa": {"a": 12.9, "c": 0.0}, "change_of_polarisation_as_the_wall_passes_by_Berry_phases_µC_per_cm2": 241.7}, "expansion_across_the_wall_pm": 4, "offset_of_A's_cation_lattice_from_B's_along_x_and_y_pm": [64, 0], "rows_across_the_wall": {"columns": "element, height above the wall (Å), shift along x (Å) from the middle of its three anions in the basal plane and the two along c", "rows": ["Al -5.6 -0.536", "Al -5.6 -0.536", "Al -4.0 -0.537", "Al -4.0 -0.537", "Al -2.4 -0.538", "Al -2.4 -0.538", "Al -0.8 -0.432", "Al -0.8 -0.432", "Al 0.8 0.432", "Al 0.8 0.432", "Al 2.4 0.538", "Al 2.4 0.538", "Al 4.0 0.537", "Al 4.0 0.537", "Al 5.6 0.536", "Al 5.6 0.536"]}, "bonds_and_charges": {"about": "An ion's neighbours are the counter-ions within 1.27 times the mean of its three shortest bonds.", "in_a_domain": {"Al": {"ions_by_number_of_neighbours": {"4": 2}, "shortest_mean_longest_bond_Å": [1.905, 1.918, 1.922], "least_and_most_Bader_charge": [2.5, 2.5]}, "N": {"least_and_most_Bader_charge": [-2.5, -2.5]}}, "within_2.9_Å_of_the_wall": {"Al": {"ions_by_number_of_neighbours": {"4": 8}, "shortest_mean_longest_bond_Å": [1.893, 1.914, 1.929], "least_and_most_Bader_charge": [2.5, 2.5]}, "N": {"least_and_most_Bader_charge": [-2.5, -2.5]}}, "the_same_at_the_top_of_the_step": {"Al": {"ions_by_number_of_neighbours": {"4": 6}, "shortest_mean_longest_bond_Å": [1.882, 1.927, 2.33], "least_and_most_Bader_charge": [2.49, 2.5]}, "N": {"least_and_most_Bader_charge": [-2.51, -2.48]}}}, "step": {"wall's_area_in_the_cell_Å2": 27.0, "images'_energies_meV": [0, 189, 374, 308, 374, 249, 58, 1, 0], "share_of_the_step's_dipole_by_formal_charges": [0.0, 0.14, 0.33, 0.54, 0.67, 0.82, 0.93, 1.0, 1.0], "furthest_move": "Al, by 0.61 Å", "order": "The cell's 2 moving rows go one after another.", "field_that_would_tilt_every_image_below_the_start_to_first_order_MV_per_cm": 20.0}}, "in_r²SCAN": {"lattice_Å": {"a": 3.2, "c": 4.89}, "tensile_stress_GPa": {"a": 12.9, "c": 0.0}, "change_of_polarisation_as_the_wall_passes_by_Berry_phases_µC_per_cm2": 241.9}, "in_PBEsol": {"lattice_Å": {"a": 3.206, "c": 4.883}, "tensile_stress_GPa": {"a": 11.9, "c": 0.0}, "change_of_polarisation_as_the_wall_passes_by_Berry_phases_µC_per_cm2": 237.9}, "band_edges": {"about": "On the k-mesh, with the potentials lined up in the middles of the domains.", "r²SCAN+rVV10": {"gap_of_a_single_domain_eV": 4.258, "gap_of_the_cell_with_walls_eV": 4.148, "shifts_of_its_valence_and_conduction_edges_eV": [0.08, -0.03]}, "HSE06": {"gap_of_a_single_domain_eV": 4.991, "gap_of_the_cell_with_walls_eV": 4.882, "shifts_of_its_valence_and_conduction_edges_eV": [0.08, -0.03]}}, "structure_in_r²SCAN+rVV10": {"about": "The atoms within 5.5 Å of the plane where the domains were joined, in Å.", "cell": [[4.882, 0.0, 0.0], [0.0, 5.537, 0.0], [0.0, 2.769, 24.053]], "atoms": ["Al -0.247 1.755 -4.013", "Al 2.194 3.599 -4.013", "N 0.289 3.601 -4.011", "N 2.730 1.754 -4.011", "Al -0.249 4.525 -2.410", "Al 2.192 0.830 -2.410", "N 0.291 0.829 -2.415", "N 2.732 4.525 -2.415", "Al -0.232 1.772 -0.836", "Al 2.209 3.582 -0.836", "N 0.280 3.595 -0.831", "N 2.721 1.759 -0.831", "Al 0.381 4.541 0.842", "Al 2.822 0.814 0.843", "N -0.131 0.827 0.837", "N 2.310 4.528 0.837", "Al 0.398 1.756 2.417", "Al 2.839 3.598 2.417", "N -0.142 3.598 2.421", "N 2.299 1.757 2.421", "Al 0.397 4.523 4.020", "Al 2.838 0.831 4.020", "N -0.140 0.832 4.018", "N 2.301 4.522 4.018"]}, "run_times": ["r²SCAN+rVV10 relaxation of the unit cell in our DFT code, with starts or steps proposed by the learned potential PET-MAD, and its Berry phases, 2 runs (4 atoms): 26 to 29 s each on 8 vCPUs (AMD EPYC).", "r²SCAN+rVV10 relaxations and elastic bands of a clean wall in our DFT code, with starts or steps proposed by the learned potential PET-MAD (60 atoms): 342 s on 8 vCPUs (AMD EPYC).", "r²SCAN+rVV10 single points in our DFT code, with a search for lower electronic states (60 atoms): 49 s on 8 vCPUs (AMD EPYC).", "LDA relaxation of the unit cell in our DFT code, with starts or steps proposed by the learned potential PET-MAD, and its Berry phases, 2 runs (4 atoms): 17 to 18 s each on 8 vCPUs (AMD EPYC).", "LDA single points in our DFT code, with a search for lower electronic states (60 atoms): 26 s on 8 vCPUs (AMD EPYC).", "HSE06 relaxation of the unit cell in our DFT code, with starts or steps proposed by the learned potential PET-MAD, 2 runs (4 atoms): 19 to 21 s each on 8 vCPUs (AMD EPYC).", "HSE06 single points in our DFT code, with a search for lower electronic states (60 atoms): 23 s on one H200.", "r²SCAN relaxation of the unit cell in our DFT code, with starts or steps proposed by the learned potential PET-MAD, and its Berry phases, 2 runs (4 atoms): 22 to 31 s each on 8 vCPUs (AMD EPYC).", "r²SCAN relaxations and elastic bands of a clean wall in our DFT code, with starts or steps proposed by the learned potential PET-MAD (60 atoms): 331 s on 8 vCPUs (AMD EPYC).", "r²SCAN single points in our DFT code, with a search for lower electronic states (60 atoms): 32 s on 8 vCPUs (AMD EPYC).", "PBEsol relaxation of the unit cell in our DFT code, with starts or steps proposed by the learned potential PET-MAD, and its Berry phases, 2 runs (4 atoms): 20 to 22 s each on 8 vCPUs (AMD EPYC).", "PBEsol relaxations and elastic bands of a clean wall in our DFT code, with starts or steps proposed by the learned potential PET-MAD (60 atoms): 241 s on 8 vCPUs (AMD EPYC).", "PBEsol single points in our DFT code, with a search for lower electronic states (60 atoms): 40 s on 8 vCPUs (AMD EPYC)."]}